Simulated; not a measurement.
{"formula": "Ni7Ge", "space_group": "P-6m2", "property": "Bader charges", "method": {"name": "r²SCAN, with Bader's analysis of the density", "program": "our DFT code", "known_error": "In our tests on over 100 crystals, our DFT code's and VASP's mean charges of an element differed by 0.01 e in the median, and by about 0.3 e at most, in perchlorates, where our DFT code's match a calculation with all the electrons."}, "notes": ["A Bader charge is not an oxidation state: in a salt it's usually smaller, and in an alloy it also counts how the atoms share the space.", "Our own script averages the atoms' charges, and gives any maximum of the density on a bond between two like atoms of a non-metal or metalloid to those atoms.", "Electrons between the atoms, as in an electride, count as an atom's unless the density has a maximum there.", "The remaining notes are on the crystal's structure and ground state.", "r²SCAN can give a metal moments that are too large, or that the real one lacks, and can choose the wrong order."], "caution": "The crystal's structure or ground state is in some doubt; see the notes after the results.", "structure": {"cell": {"a": 4.951, "c": 4.074}, "sites": [["Ni", "1a", 0, 0, 0], ["Ni", "3j", 0.5031, 0.4969, 0], ["Ni", "3k", 0.8344, 0.1656, 0.5], ["Ge", "1d", "1/3", "2/3", 0.5]], "relaxed_in": "r²SCAN", "starting_structure": "a calculated one from the Alexandria database"}, "values": {"mean_charges_e": {"Ni": -0.02, "Ge": 0.17}, "mean_basin_volumes_Å3": {"Ni": 10.6, "Ge": 12.3}}, "ground_state": {"method": "r²SCAN", "program": "our DFT code", "energy_above_hull_meV_per_atom": 53, "magnetic_order": "ferromagnetic"}, "notes_on_the_results": {"notes": ["The remaining notes are on the crystal's structure and ground state.", "Another structure of this formula, one from Alexandria in space group Fm-3m, lies 32 meV per atom below the crystal."]}, "run_times": {"this_property": ["Our DFT code, r²SCAN single point with Bader charges (8 atoms, 1,200 k-points, spin-polarised): 3.4 min on 4 vCPUs (AMD EPYC)."]}}